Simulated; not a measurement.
{"formula": "Rb3TmY2O6", "space_group": "C2/m", "property": "electric field gradients and quadrupole couplings", "method": {"name": "r²SCAN", "program": "our DFT code", "known_error": "In our tests on 74 crystals, 83 quadrupole couplings of various elements lay typically 10% from the measured ones, and within 25% four times in five, though small ones can be far off."}, "notes": ["The gradients are for atoms at rest. Vzz is the tensor's principal value of largest size. A coupling is the size of eQVzz/h, for the isotope's tabulated quadrupole moment Q (Stone, IAEA, INDC(NDS)-0833, 2021). A site's number counts its element's sites in the structure's order.", "Any hyperfine field from the 4f moments of Tm is left out.", "The remaining notes are on the crystal's structure and ground state.", "Tm is calculated as trivalent, with its 4f electrons held in the core, so their moment and levels are left out. Its PAW file is pslibrary's, regenerated with an added f projector that was set by agreement with VASP.", "Tm's empty 4f level may really lie below the conduction band, and narrow the gap.", "The gap in r²SCAN is usually too narrow, unless a real 4f level lies inside it."], "values": {"sites": {"Rb1": {"Vzz_1e21_V_per_m2": -13.2, "asymmetry": 0.01, "Vzz_axis": "at 42° to its shortest bond (to O)", "isotope": "87Rb", "quadrupole_coupling_size_MHz": 42.7, "highest_NQR_line_MHz": 21.3}, "Rb2": {"Vzz_1e21_V_per_m2": -13.2, "asymmetry": 0.01, "Vzz_axis": "at 42° to its shortest bond (to O)", "isotope": "87Rb", "quadrupole_coupling_size_MHz": 42.6, "highest_NQR_line_MHz": 21.3}, "Tm": {"Vzz_1e21_V_per_m2": null}, "Y": {"Vzz_1e21_V_per_m2": 9.34, "asymmetry": 0.0}, "O1": {"Vzz_1e21_V_per_m2": 0.147, "asymmetry": 0.76, "isotope": "17O", "quadrupole_coupling_size_MHz": 0.091, "highest_NQR_line_MHz": 0.025}, "O2": {"Vzz_1e21_V_per_m2": 0.153, "asymmetry": 0.72, "isotope": "17O", "quadrupole_coupling_size_MHz": 0.095, "highest_NQR_line_MHz": 0.026}}}, "structure": {"cell": {"a": 5.991, "b": 10.376, "c": 6.8, "beta": 107.08}, "sites": [["Rb", "2a", 0, 0, 0], ["Rb", "4g", 0, 0.3337, 0], ["Tm", "2d", 0, 0.5, 0.5], ["Y", "4h", 0, 0.1667, 0.5], ["O", "4i", 0.2296, 0, 0.6749], ["O", "8j", 0.2226, 0.3357, 0.6748]], "relaxed_in": "r²SCAN", "starting_structure": "a calculated one from the Alexandria database"}, "ground_state": {"method": "r²SCAN", "program": "our DFT code", "energy_above_hull_meV_per_atom": 2, "magnetic_order_without_4f_moments": "none"}, "notes_on_the_results": {"notes": ["In 10²¹ V/m², Vzz comes out as +18.2 (asymmetry 0.00) at Tm. That isn't given as a value, since the 4f electrons are frozen as a round shell, which leaves out their own gradient."]}, "run_times": {"this_property": ["Our DFT code, r²SCAN single point with electric field gradients (12 atoms, 200 k-points): 28 s on 4 vCPUs (Intel Xeon)."]}}